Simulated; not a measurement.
{"formula": "VMn4Ru", "space_group": "C2", "property": "Mössbauer parameters", "of": {"nucleus": "99Ru"}, "method": {"name": "r²SCAN", "program": "dft", "known_error": "In our tests its isomer shifts missed 11 measured ones by 0.06 mm/s on average, of a range of 1.9."}, "notes": ["The parameters are for atoms at rest. Velocities are for the γ ray of 89.4 keV. The coupling is eQVzz, for the excited level's tabulated quadrupole moment Q of +231 mb (Stone, IAEA, INDC(NDS)-0833, 2021).", "The hyperfine field rests on the calculated magnetic order, leaves out its orbital and dipolar parts, which can be as large, and isn't given as a value. In our tests on two oxides, with parallel spins, it was 0.9 and 2.9 times the measured one.", "The isomer shift is against Ru metal, from the density at the nucleus by a straight line that is fitted to the measured shifts of 11 sites. Four of those are complex ions, which we calculated in salts of our own choice. We haven't compared this nucleus's calculated couplings with measured ones.", "The gradients are those of the magnetic state, whose order, uneven filling of the orbitals or slight distortion can give a site a gradient or an asymmetry that the structure's symmetry forbids.", "The remaining notes are on the crystal's structure and ground state.", "r²SCAN can give a metal moments that are too large, or that the real one lacks, and can choose the wrong order.", "r²SCAN's large moments on Mn made several metals' volumes over 5% too large in our tests."], "structure": {"cell": {"a": 6.88, "b": 6.855, "c": 4.811, "beta": 133.84}, "sites": [["V", "2a", 0, 0, 0], ["Mn", "4c", 0.0481, 0.6212, 0.7889], ["Mn", "4c", 0.2449, 0.8866, 0.7087], ["Ru", "2b", 0, 0.2551, 0.5]], "relaxed_in": "r²SCAN", "starting_structure": "a calculated one from the Alexandria database"}, "values": {"sites": {"Ru": {"isomer_shift_mm_per_s": -0.24, "quadrupole_coupling_mm_per_s": 0.26, "Vzz_1e21_V_per_m2": 3.32, "asymmetry": 0.11, "Vzz_axis": "at 84° to its shortest bond (to Mn)", "contact_hyperfine_field_T": null}}}, "ground_state": {"method": "r²SCAN", "program": "dft", "energy_above_hull_meV_per_atom": 253, "magnetic_order": "antiferromagnetic"}, "notes_on_the_results": {"notes": ["At Ru the calculation gives a contact hyperfine field of zero.", "By Löwdin's projections, Ru's d orbitals hold 7.51 electrons, and dxy + dx²−y² − (dxz + dyz)/2 − dz² is +0.04, with z along the axis of Vzz. These counts move charge from anions to cations, so they compare only between sites with like neighbours, and to about 0.03 electron. A positive imbalance makes Vzz more positive, but uneven p orbitals, which aren't counted, often outweigh it.", "The remaining notes are on the crystal's structure and ground state.", "The crystal's relaxation began in space group F-43m with 6 atoms in the primitive cell, and didn't keep that symmetry."]}, "run_times": {"this_property": ["r²SCAN single point with electric field gradients, 2 runs (12 atoms, spin-polarised): 44 s (500 k-points) and 1.9 min (1,176 k-points) on 16 vCPUs (AMD EPYC).", "r²SCAN single point (12 atoms, 500 k-points, spin-polarised): 65 s on 16 vCPUs (AMD EPYC).", "Together these used 59 vCPU-minutes."]}}